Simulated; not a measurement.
{"formula": "La3VO6", "space_group": "Cmc2_1", "property": "orbital make-up of the electronic states", "method": {"name": "r²SCAN+U (U = 1 eV on V), with Löwdin's projections of the states", "program": "our DFT code", "known_error": "In our tests on eleven compounds of Cr to Ni, VASP's U, which acts on other orbitals than our DFT code's, gave the d states 1 to 9 points more of the valence edge, in one made the lowest empty state another band's, and moved the d states' centre up by up to 0.4 eV and the anion's p down by up to 0.6 in the five where those were compared, while another choice of orbitals often changes a share by 10 to 60% of itself."}, "notes": ["Our DFT code projects the states on free atoms' orbitals, made orthogonal by Löwdin's method, and our own script averages over energy, so counts and shares are approximate.", "A shell's centre is the mean energy of the middle 80% of its filled states, over all its element's atoms, and its marks are the means around their 10% and 90% points. Its count includes its share of the bonds, so a formally empty shell has one too.", "What a shell has below the lowest energy that is counted, as in the 2s bands of N, O and F, is left out, so its count can be short.", "Energies are from the valence-band top, and states are counted down to −12 eV. A shell may have gaps between its marks, so its centre is a mean and needn't be a level. Weight in a distant band can pull a mark far out, and the centre too.", "The U lowers the filled states of the shell that it acts on and raises the empty ones, so these figures depend on its size.", "The shares of the highest filled and the lowest empty state are means over any states that are degenerate with them. Those within 0.3 eV can differ, since a flatter band nearby can outweigh that state.", "The rest of the states lies in shells that aren't named, such as most elements' outer s, or in no orbital, as between the atoms. Most metals' empty p shells aren't projected on, so their neighbours' counts and shares take in part of that weight.", "The d shell of La is wide enough to take in part of the neighbours' states, so its weight in the filled states can be too high.", "The f shell of La is empty in the free atom, so its count is mixed in from other states, and its weight in the filled states depends much on the projection.", "r²SCAN puts the empty f levels of La too low, so their share of the lowest empty states can be too high.", "The remaining notes are on the crystal's structure and ground state.", "In our tests on oxides, the gap in r²SCAN with a U missed measured ones by 0.5 eV on average, and was about as often too wide as too narrow.", "r²SCAN+U can choose the wrong magnetic order, or give one to a crystal that really has none."], "caution": "The crystal's structure or ground state is in some doubt; see the notes after the results.", "values": {"filled_shells": {"La 5d": {"electrons_per_atom": 1.1, "centre_eV": -4.41, "lower_mark_eV": -5.3, "upper_mark_eV": -3.3}, "La 4f": {"electrons_per_atom": 0.2, "centre_eV": -3.51, "lower_mark_eV": -4.7, "upper_mark_eV": -2.4}, "V 3d": {"electrons_per_atom": 3.2, "centre_eV": -2.54, "lower_mark_eV": -5.1, "upper_mark_eV": -0.1}, "O 2p": {"electrons_per_atom": 4.8, "centre_eV": -3.98, "lower_mark_eV": -5.1, "upper_mark_eV": -3.0}}, "shares_within_0.3_eV_of_the_valence_band_top_percent": {"V 3d": 70, "O 2p": 23, "La 5d": 3, "La 4f": 2, "the rest": 2}, "shares_within_0.3_eV_of_the_conduction_band_bottom_percent": {"V 3d": 37, "La 5d": 29, "O 2p": 11, "La 4f": 11, "the rest": 12}, "shares_of_the_highest_filled_state_percent": {"V 3d": 69, "O 2p": 27, "La 4f": 2, "La 5d": 1, "the rest": 1}, "shares_of_the_lowest_empty_state_percent": {"V 3d": 32, "La 5d": 20, "O 2p": 12, "La 4f": 11, "the rest": 25}, "other_spins_edge_below_the_valence_band_top_eV": 2.61, "other_spins_edge_above_the_conduction_band_bottom_eV": 0.35, "top_and_bottom_have_opposite_spins": false}, "structure": {"cell": {"a": 9.417, "b": 11.841, "c": 5.742}, "sites": [["La", "4a", 0, 0.1051, 0], ["La", "8b", 0.1945, 0.3928, 0.0368], ["V", "4a", 0, 0.3074, 0.5739], ["O", "4a", 0, 0.286, 0.2439], ["O", "4a", 0, 0.453, 0.7151], ["O", "8b", 0.1518, 0.2391, 0.7425], ["O", "8b", 0.1593, 0.012, 0.2712]], "relaxed_in": "r²SCAN+U (U = 1 eV on V)", "starting_structure": "a calculated one from the Alexandria database"}, "ground_state": {"method": "r²SCAN+U", "program": "our DFT code", "energy_above_hull_meV_per_atom": 64, "magnetic_order": "ferromagnetic", "kind_of_order_is_decided_in_this_method": false}, "notes_on_the_results": {"notes": ["The remaining notes are on the crystal's structure and ground state.", "The magnetic order is undecided, since the lowest states are too close to rank with confidence.", "The gap depends on the order: in r²SCAN+U and on the same k-points, another state, with opposed spins and no net moment, has a gap that is 0.11 eV wider.", "The electrons with a U may settle in several states, and this is the lowest that a search found in this cell."]}, "run_times": {"this_property": ["Our DFT code, r²SCAN+U single point with density of states (20 atoms, 80 k-points, 640-point k-mesh for the density of states, spin-polarised): 2.2 min on 16 vCPUs (AMD EPYC)."]}}